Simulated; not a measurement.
{"step": "cyclo[CH2CH2CH2CHCH2CH2CHCH]* → cod* + H*", "abbreviations": {"cod": "1,5-cyclooctadiene, C8H12"}, "face": "Rh(111)", "about": "Part of a network of reactions for the thermal atomic layer deposition of Rh on itself. The slab was cut from the crystal at rev-vdW-DF2's lattice (a = 3.811 Å), and is 6.6 Å thick, with its lowest 50% of atoms held. In rev-vdW-DF2's tests of this slab with Cl, CO and an adatom, a finer k-mesh than the energies' moved an energy of adsorption by up to 0.01 eV (0.6%), a wider cell (where the site was the same) by 0.04 eV (2.1%), and more held layers by 0.06 eV (3.0%), where the percentages are of those energies' mean size. The clean slab has no moment in rev-vdW-DF2, but r²SCAN+rVV10 has a magnetic state that is 3 meV an atom lower, which isn't used.", "method": "Plane-wave PAW DFT in our DFT code. rev-vdW-DF2 made the structures and vibrations, from starts that learned potentials proposed, and r²SCAN+rVV10, optB88-vdW and RPBE are single points on those structures. optB88-vdW is close kin to rev-vdW-DF2, so their agreement shows little, and RPBE has no dispersion, so it binds large fragments too weakly. A star marks what is adsorbed. Each fragment is alone in its cell on a clean face, where a film that grows is crowded and rough. Energies are electronic, with no zero-point energy unless they say so. The slab is Rh64, with its lowest 32 atoms held, in a cell of 1.01 nm² by 25 Å, with a dipole correction. Its k-mesh is 2×2 shifted for structures and 3×3 shifted for energies, which are extrapolated from a Gaussian smearing of 0.2 eV. Each energy had a search for lower electronic states. rev-vdW-DF2's also tested for a magnet, and the other methods have spin only where it found one. Wavenumbers are with the slab held still, so by the reduced mass the stretch of a bond to one of its atoms is too low, by up to about half where that atom is much the lighter. Reactants and products are each at their lowest found, and apart, from runs that aren't among those timed here. Atoms count as bonded within 1.22 times the sum of their covalent radii plus 0.1 Å, and hollows of different stacking aren't told apart.", "search": "The learned potential PET-MAD began 18 scans and 40 guesses with the bonds half made, and refined the lowest, which it also tried at 24 other places. Another learned potential climbed from 32 copies of the lowest tops. DFT tried 3 of the lowest paths, and a lower one may exist. Moves between sites and conformers are taken to be faster than the step. One calculator jumped between all these structures, which is the likely cause of any warning on its trajectory's energy.", "known_errors": ["Against 15 barriers of small molecules on Ru, Rh, Ir and NiAl, derived from measurements (three are those of functionals that match molecular beams, one of them RPBE), the mean absolute error was 0.41 eV (46% of the mean size) in rev-vdW-DF2, 0.50 (55%) in r²SCAN+rVV10, 0.35 (39%) in optB88-vdW and 0.16 (18%) in RPBE. On average rev-vdW-DF2 put the 7 from the gas 0.56 eV (77%) too low, the 5 splittings on the surface 0.29 eV (31%) too low and the 3 recombinations 0.28 eV (22%) too high. In rev-vdW-DF2, 29 differences between them of over 0.2 eV (0.87 on average) were 58% off, and 86% had the right sign. So rev-vdW-DF2 missed our pass mark (0.2 eV and 25%, with differences under 50% off and 85% right in sign). RPBE met it. Trends between faces are barely tested. No measured case had a halogen, a precursor or a large ligand, or was on Mo or a silicide.", "A random 162 steps were searched again on PET-MAD alone, about three times as hard and from another seed. In rev-vdW-DF2 its top was over 0.1 eV lower (about 14% of a typical barrier) in 24, and that much higher in 11. Only 10 of the lower ones were converged saddles that lead to the products, and those were at most 0.5 eV lower.", "As a test of the program alone, VASP made r²SCAN+rVV10 single points on the same structures for 1099 steps of smaller fragments without spin. Its barriers differed from our DFT code's by a mean 0.004 eV (0.6% of their mean size), and by at most 0.03."], "outcome": "The top is a saddle that was converged on DFT's forces, with a negative curvature along its mode. DFT relaxations from its two sides gave the structures before and after it. Those could stop at 0.05 eV/Å, so either may be a shelf and no true minimum.", "top_above_the_reactants_eV": {"rev-vdW-DF2": 0.46, "r²SCAN+rVV10": 0.42, "optB88-vdW": 0.51, "RPBE": 0.43, "range": "0.09 eV, 20% of their mean size (0.09 eV without RPBE)"}, "reaction_energy_eV": {"rev-vdW-DF2": -0.3, "r²SCAN+rVV10": -0.43, "optB88-vdW": -0.21, "RPBE": -0.24, "range": "0.22 eV, 75% of their mean size (0.22 eV without RPBE)", "signs": "agree"}, "rates": {"about": "By transition-state theory, at kT/h over the highest in free energy of the top and the two sides, with no tunnelling, diffusion or count of equivalent paths. Where two fragments meet, a constant is per site, and is to be multiplied by both coverages. The adsorbate's atoms vibrate harmonically on a rigid slab, with imaginary modes and those under 50 cm⁻¹ raised to that, which understates the entropy of what is loosely bound.", "°C": [200, 300, 400], "forward": {"rev-vdW-DF2_zero_point_change_to_the_top_eV": -0.03, "rev-vdW-DF2_prefactor_over_the_top_at_300_°C_per_s": "1.0e+13", "log10_rate_constant_per_s": {"rev-vdW-DF2": [8.3, 9.2, 9.8], "r²SCAN+rVV10": [8.8, 9.6, 10.1], "optB88-vdW": [7.9, 8.8, 9.5], "RPBE": [8.7, 9.5, 10.0], "range": [0.9, 0.8, 0.6], "range_without_RPBE": [0.9, 0.8, 0.6]}}, "backward": {"rev-vdW-DF2_zero_point_change_to_the_top_eV": 0.07, "rev-vdW-DF2_prefactor_over_the_top_at_300_°C_per_s": "7.7e+12", "log10_rate_constant_per_s": {"rev-vdW-DF2": [4.0, 5.5, 6.6], "r²SCAN+rVV10": [3.1, 4.8, 6.0], "optB88-vdW": [4.5, 6.0, 7.0], "RPBE": [5.0, 6.4, 7.4], "range": [1.9, 1.6, 1.4], "range_without_RPBE": [1.4, 1.2, 1.0]}}}, "in_rev-vdW-DF2": {"apart": {"cyclo[CH2CH2CH2CHCH2CH2CHCH]*": "C to 1 Rh (×3); H to 1 Rh", "cod*": "C to 1 Rh (×4); H to 1 Rh", "H*": "H to 3 Rh"}, "along_the_path": {"before": {"eV_against_the_top_on_the_structures_mesh": -0.32, "parting_C11–H12_Å": 1.11, "bonded": "C to 1 Rh (×3); H to 1 Rh"}, "top": {"eV_against_the_top_on_the_structures_mesh": 0.0, "parting_C11–H12_Å": 1.19, "bonded": "C to 1 Rh (×4); H to 1 Rh"}, "after": {"eV_against_the_top_on_the_structures_mesh": -0.47, "parting_C11–H12_Å": 2.27, "bonded": "C to 1 Rh (×4); H to 3 Rh; H to 1 Rh"}}, "at_the_top": {"bonds_to_the_slab_Å": {"C1–Rh(s)": [2.17], "C3–Rh(s)": [2.18], "C11–Rh(s)": [2.47], "H12–Rh(s)": [1.99], "C14–Rh(s)": [2.11]}, "own_bonds_Å": {"C1–C3": 1.42, "C3–C5": 1.51, "C5–C8": 1.53, "C8–C11": 1.53, "C11–H12": 1.19, "C11–C14": 1.5, "C14–C16": 1.52, "C1–C19": 1.51, "C16–C19": 1.53}, "bader_charge_e": -0.03, "bader_charges_e": {"C1": -0.08, "C3": -0.1, "C5": 0.03, "C8": 0.06, "C11": -0.03, "C14": -0.1, "C16": 0.02, "C19": 0.06}, "work_function_eV": {"clean": 5.43, "with_it": 3.91}, "d_band_centre_of_the_bonded_atoms_when_clean_eV": -1.77, "largest_move_of_a_slab_atom_Å": 0.27, "wavenumbers_cm-1": "132i 67 81 87 153 191 215 266 285 327 353 382 415 500 626 638 689 719 754 795 811 816 851 935 956 969 999 1004 1045 1103 1124 1146 1156 1192 1200 1215 1238 1267 1271 1305 1320 1331 1338 1350 1365 1385 1413 1422 1432 1447 1937 2510 2639 2783 2829 2866 2893 2911 2934 2941 2947 2955 2979", "structure_Å": "C1 0.00 0.00 2.33; H2 -0.31 1.05 2.32; C3 -1.08 -0.92 2.20; H4 -2.07 -0.42 2.11; C5 -1.26 -2.27 2.87; H6 -2.06 -2.12 3.62; H7 -1.74 -2.98 2.15; C8 -0.10 -3.00 3.55; H9 -0.55 -3.90 4.01; H10 0.31 -2.41 4.37; C11 1.03 -3.50 2.65; H12 0.47 -3.98 1.72; H13 1.49 -4.41 3.06; C14 2.11 -2.56 2.18; H15 3.09 -3.08 2.20; C16 2.34 -1.17 2.73; H17 3.00 -0.61 1.99; H18 3.05 -1.27 3.58; C19 1.24 -0.20 3.17; H20 1.73 0.78 3.26; H21 0.92 -0.46 4.20; Rh(s) -0.12 -0.63 0.26; Rh(s) 1.34 -2.95 0.26"}}, "run_times": ["a search for a fragment's poses with the learned potential PET-MAD (85 atoms): 393 s on 16 vCPUs (AMD EPYC).", "a search for a step's saddles with the learned potential PET-MAD (85 atoms): 964 s on 16 vCPUs (AMD EPYC).", "rev-vdW-DF2 search for a saddle and its ends in our DFT code, with the learned potential PET-MAD choosing the steps (85 atoms): 894 s on 16 vCPUs (AMD EPYC).", "rev-vdW-DF2 relaxation of a slab in our DFT code (64 atoms): 27 s on 16 vCPUs (AMD EPYC).", "rev-vdW-DF2 single point on a slab in our DFT code, with a search for lower electronic states, 3 runs (64 to 85 atoms): 18 to 391 s each on 16 vCPUs (AMD EPYC).", "r²SCAN+rVV10 single point on a slab in our DFT code, with a search for lower electronic states, 2 runs (64 to 85 atoms): 101 to 191 s each on 16 vCPUs (AMD EPYC).", "optB88-vdW single point on a slab in our DFT code, with a search for lower electronic states, 2 runs (64 to 85 atoms): 40 to 75 s each on 16 vCPUs (AMD EPYC).", "RPBE single point on a slab in our DFT code, with a search for lower electronic states, 2 runs (64 to 85 atoms): 29 to 46 s each on 16 vCPUs (AMD EPYC).", "searches for saddles and their ends with a learned potential, and not DFT (85 atoms): 20 s on one shared H100.", "rev-vdW-DF2 force constants of an adsorbate by finite differences in our DFT code, 4 runs (85 atoms): 557 to 761 s each on 16 vCPUs (AMD EPYC)."]}